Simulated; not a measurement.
{"formula": "Fe19GaN5", "space_group": "P4/m", "property": "plasma frequency and Fermi velocity", "method": {"name": "r²SCAN", "program": "The DFT code and BoltzTraP2 26.3.1", "known_error": "In our tests on 28 metals, its plasma frequencies missed the measured ones by 13% in the median and were mostly too high, most of all in the magnets Fe and FeSn, at 1.7 and 2.6 times the measured."}, "notes": ["BoltzTraP2 interpolated the bands from 775 irreducible k-points. The sums over the Fermi surface are at 300 K, without spin–orbit coupling. The plasma frequency is Drude's, unscreened. All electrons are taken to have one mean free path λ, which isn't calculated. Correlations that make electrons heavier are left out.", "These are the figures of the magnetic order that is given, and can change much with that order.", "The remaining notes are on the crystal's structure and ground state.", "r²SCAN can give a metal moments that are too large, or that the real one lacks, and can choose the wrong order."], "structure": {"cell": {"a": 8.48, "c": 3.802}, "sites": [["Fe", "1a", 0, 0, 0], ["Fe", "2f", 0, 0.5, 0.5], ["Fe", "4j", 0.0978, 0.3008, 0], ["Fe", "4j", 0.2005, 0.6006, 0], ["Fe", "4k", 0.1024, 0.8011, 0.5], ["Fe", "4k", 0.2998, 0.4, 0.5], ["Ga", "1c", 0.5, 0.5, 0], ["N", "1b", 0, 0, 0.5], ["N", "4k", 0.1999, 0.6, 0.5]], "relaxed_in": "r²SCAN", "starting_structure": "a calculated one from the Alexandria database"}, "values": {"plasma_frequency_eV": 2.63, "rms_fermi_velocity_1e5_m_per_s": 2.37, "resistivity_times_mean_free_path_1e-16_ohm_m2": 20.9, "lowest_plasma_frequency_eV": 2.44, "highest_plasma_frequency_eV": 2.96, "resistivity_times_mean_free_path_along_best_axis_1e-16_ohm_m2": 15.0, "resistivity_times_mean_free_path_along_worst_axis_1e-16_ohm_m2": 26.0, "spin_polarisation_of_current_percent": 26}, "ground_state": {"method": "r²SCAN", "program": "dft", "energy_above_hull_meV_per_atom": 58, "magnetic_order": "ferromagnetic"}, "notes_on_the_results": {"notes": ["The plasma frequency is 2.44 eV in the ab plane and 2.96 along c, with a root mean square of 2.63.", "The resistivity times λ is 26.0 × 10⁻¹⁶ Ω m² in the ab plane and 15.0 along c, with a harmonic mean of 20.9.", "The mean plasma frequency is 2.08 eV for the majority spin and 1.60 eV for the minority spin, which add in squares. In these sums the two spins have 0.08 and 0.43 states per eV and atom, with root-mean-square velocities of 4.64 and 1.58 × 10⁵ m/s. With one relaxation time, the current's spin polarisation is 26%, in favour of the majority spin."]}, "run_times": {"this_property": ["r²SCAN single point with band energies, 14 runs (25 atoms, 324 k-points, spin-polarised): from 52 s (bands at 46 k-points) to 3.0 min (bands at 160 k-points) on 16 vCPUs, summing to 30 min.", "BoltzTraP2, band interpolation and Boltzmann transport, 4 runs (25 atoms, 28 bands): from 6 s (290 irreducible k-points) to 14 s (775 irreducible k-points) on 4 vCPUs (AMD EPYC), summing to 34 s.", "Together these used 8.1 vCPU-hours."]}}